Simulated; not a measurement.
{"material": "Al0.67Sc0.33N with B on 16.7% of the cation sites, as a (0001) film at +2% biaxial strain", "series": ["Wurtzites with 8 B on cation sites, in a cell of 48 formula units, as a film at +2% strain: the host changes", "Al0.67Sc0.33N with n B on cation sites, in a cell of 48 formula units, as a film at +2% strain: the number n changes", "Al0.67Sc0.33N with 8 B on cation sites, in a cell of 48 formula units, as a film: the strain changes", "Al0.67Sc0.33N with 8 X on cation sites, in a cell of 48 formula units, as a film at +2% strain: the element X changes"], "method": "Plane-wave PAW DFT in our DFT code, with static nuclei, in a neutral periodic cell of 48 formula units, Al24Sc16B8N48. Structures were searched with the learned potential PET-MAD, which also proposed the steps, and relaxed on r²SCAN+rVV10's forces at the k-point (¼, ¼, ¼). Values in r²SCAN, PBEsol and LDA are each relaxed again in that functional, on its own lattice, and HSE06's are single points on the r²SCAN+rVV10 structures. Energies, gaps and charges are taken on four k-points that include Γ, after a search for lower electronic states, which also tries spin in the main method, and in the others if the gap is narrow. A gap is between the last filled and the first empty level there, a defect's included. The smooth cutoff is centred at 570 eV, or 510 eV in HSE06. The film is a bulk cell with no surfaces, whose plane is held at this strain from the same composition's stress-free wurtzite phase (positive is tensile). Its height is free. The cations are in one fixed quasi-random arrangement. Coordinations are Hoppe's effective ones, with their weighted bond lengths. The dopants' and vacancies' sites aren't searched again in the reversed state, so it can differ in energy. Uniform reversal is a climbing elastic band on which the columns of atoms along c are held in step. The atoms are otherwise free. A barrier is its top over the starting state. That top wasn't tested for a second unstable direction, so a lower way may lie beside it. The polarisation is half the charge that a reversal moves along c, by Berry phases. Those phases, and the images' and the reversed state's energies, are at (¼, ¼, ¼). The steepest slope is the field along c at which the band's own path would run downhill throughout. Nothing is relaxed in a field, so it only estimates the intrinsic coercive field. Real films switch by nuclei and moving walls, at lower fields. The free path holds no atoms, and its barrier depends on the cell's size. It was searched with PET-MAD, on which its way between the saddles rests. The other methods have only the saddle that is highest in the main one.", "known_errors": ["The checks against measurements give mean differences, for r²SCAN+rVV10 unless another method is named. Our marks were set beforehand. A value's is in brackets, and changes between compositions or stresses have to be within 50% of their size, with 80% going the right way.", "The polarisation, against the remanent one of AlScN, AlBN, AlYN, AlGdN, GaScN and ZnMgO films: 7% off on 15 values (mark 10%); the changes are 37% off; 6 of 6 go the right way. This met our marks.", "The steepest slope of a uniform reversal's energy against its polarisation, in stress-free cells, against alloy films' coercive fields: 4.0 times as large on 9 values (mark 50%). This missed our marks. In clamped AlScN it's 6 times. Films switch by nuclei and moving walls.", "That slope's relative changes, against those of coercive fields: the changes are 39% off; 12 of 14 go the right way. This met our marks.", "Barriers have no measured values. Other dopants weren't checked, nor the effects of vacancies.", "VASP's r²SCAN+rVV10 differs by 1% on 6 barriers (of 228 meV per formula unit on average).", "In undoped crystals, on 24 barriers (of 409 meV per formula unit on average), the differences from the RPA are 3% for r²SCAN+rVV10, 4% for r²SCAN, 8% for PBEsol, 4% for LDA and 2% for HSE06.", "The free path is searched twice, the second time harder, and the lower sound one is kept. ", "Our DFT code warns that the Berry phases' mesh is coarse, but 2×2×4 k-points changed 7 polarisations by 0.2% at most.", "Another quasi-random arrangement of the dopants changed 12 uniform barriers by 4% on average, and 19 meV per formula unit at most."], "starting_state": {"r²SCAN+rVV10": {"a_A": 3.282, "c_A": 4.749, "c_over_a": 1.447, "mean_u": 0.4151, "least_and_most_buckling_of_a_column_A": [-0.1, 0.76], "volume_per_cation_site_A3": 22.16, "by_element": {"Al": {"coordination": 3.9, "bond_A": 1.906, "bader_charge_e": 2.49}, "Sc": {"coordination": 4.2, "bond_A": 2.115, "bader_charge_e": 1.9}, "B": {"coordination": 2.9, "bond_A": 1.506, "bader_charge_e": 2.25}, "N": {"coordination": 2.7, "bond_A": 1.77, "bader_charge_e": -2.25}}, "mean_stress_in_the_plane_GPa": 3.4}, "gap_eV": {"r²SCAN+rVV10": 2.34, "HSE06": 3.19}}, "uniform_reversal": {"by the layered hexagonal structure": {"motion": "Each buckled layer flattens, and buckles the other way.", "barrier_meV_per_formula_unit": {"r²SCAN+rVV10": 210.5, "r²SCAN": 215.7, "PBEsol": 187.2, "LDA": 186.2, "HSE06": 215.0}, "polarisation_uC_per_cm2": {"r²SCAN+rVV10": 88.3, "r²SCAN": 89.8, "PBEsol": 84.4, "LDA": 84.0}, "reversed_state's_energy_meV_per_formula_unit": {"r²SCAN+rVV10": 56.1, "r²SCAN": 54.6, "PBEsol": 42.7, "LDA": 44.4}, "no_field": "In r²SCAN+rVV10, r²SCAN, PBEsol and LDA the band takes another way, or is too irregular for one.", "r²SCAN+rVV10": {"anions'_mean_travel_against_the_cations_A": 0.801, "effective_charge_of_an_anion_over_that_travel_e": -3.05, "images": {"charge_switched_uC_per_cm2": [0.0, 2.9, 5.4, 10.1, 27.2, 57.6, 89.0, 131.1, 157.5, 169.1, 177.1, 176.9, 176.6], "energy_meV_per_formula_unit": [0.0, 10.2, 42.4, 78.0, 117.4, 185.3, 210.2, 169.6, 111.0, 75.7, 62.8, 70.1, 56.1], "largest_force_left_eV_per_A": 0.05}}, "top": {"r²SCAN+rVV10": {"a_A": 3.282, "c_A": 4.476, "c_over_a": 1.364, "mean_u": 0.5004, "least_and_most_buckling_of_a_column_A": [-0.5, 0.37], "volume_per_cation_site_A3": 20.88, "by_element": {"Al": {"coordination": 3.8, "bond_A": 1.904, "bader_charge_e": 2.5}, "Sc": {"coordination": 4.5, "bond_A": 2.085, "bader_charge_e": 1.87}, "B": {"coordination": 2.7, "bond_A": 1.492, "bader_charge_e": 2.21}, "N": {"coordination": 2.7, "bond_A": 1.769, "bader_charge_e": -2.25}}, "mean_stress_in_the_plane_GPa": -7.4}, "gap_eV": {"r²SCAN+rVV10": 1.84, "HSE06": 2.63}}}}, "lowest_free_path_found": {"search": "PET-MAD relaxed 10 paths, towards 1 reversed state. The one that was kept, by its r²SCAN+rVV10 top, began as the route by the layered hexagonal structure, taken as a moving front. It has 16 high summits in PET-MAD, of which r²SCAN+rVV10 refined 1.", "barrier_meV_per_formula_unit": {"r²SCAN+rVV10": 63.5, "r²SCAN": 62.1, "PBEsol": 53.9, "LDA": 56.3, "HSE06": 61.7}, "r²SCAN+rVV10": {"barrier_eV_per_cell": 3.05, "barrier_over_the_lowest_uniform_one": 0.3, "columns_at_the_top": {"under a fifth of the way": 0, "on their way": 1, "over four fifths of the way": 23}}, "top": {"r²SCAN+rVV10": {"a_A": 3.282, "c_A": 4.758, "c_over_a": 1.45, "mean_u": 0.5791, "least_and_most_buckling_of_a_column_A": [-1.0, 0.46], "volume_per_cation_site_A3": 22.2, "by_element": {"Al": {"coordination": 3.9, "bond_A": 1.905, "bader_charge_e": 2.49}, "Sc": {"coordination": 4.2, "bond_A": 2.101, "bader_charge_e": 1.89}, "B": {"coordination": 2.9, "bond_A": 1.501, "bader_charge_e": 2.23}, "N": {"coordination": 2.7, "bond_A": 1.778, "bader_charge_e": -2.25}}, "mean_stress_in_the_plane_GPa": 1.0}, "gap_eV": {"r²SCAN+rVV10": 2.43, "HSE06": 3.25}}}, "changes": {"from": "Al0.67Sc0.33N with B on 16.7% of the cation sites, as a (0001) film at 0% biaxial strain", "the barrier to uniform reversal by the layered hexagonal structure, in meV per formula unit": {"r²SCAN+rVV10": -19.5, "r²SCAN": -19.7, "PBEsol": -13.7, "LDA": -14.1, "HSE06": -18.2, "methods_agree_on_the_sign": "yes"}, "the barrier on the lowest free path found, in meV per formula unit": {"r²SCAN+rVV10": -1.8, "r²SCAN": 2.2, "PBEsol": 0.6, "LDA": -2.0, "HSE06": -1.0, "methods_agree_on_the_sign": "too close to tell"}, "the polarisation that reverses by the layered hexagonal structure, in μC/cm²": {"r²SCAN+rVV10": -13.8, "r²SCAN": -13.2, "PBEsol": -14.6, "LDA": -15.0, "methods_agree_on_the_sign": "yes"}}, "r²SCAN+rVV10_structure_at_the_top_by_the_layered_hexagonal_structure": {"cell_A": [[9.847, 0.0, 0.0], [0.0, 11.371, 0.0], [0.0, 0.0, 8.953]], "fractional_positions": {"Al": "0.0020 0.0058 0.9705; 0.1656 0.2558 0.9857; 0.0052 0.1599 0.2186; 0.9963 0.0144 0.4823; 0.9939 0.1774 0.7337; 0.1565 0.9167 0.2344; 0.9952 0.4940 0.4748; 0.8933 0.6060 0.7105; 0.1619 0.9240 0.7215; 0.3292 0.1681 0.2250; 0.5093 0.4114 0.2434; 0.5050 0.2465 0.4781; 0.3496 0.5029 0.9658; 0.4942 0.7477 0.0032; 0.5099 0.9261 0.2332; 0.5153 0.7596 0.4718; 0.5148 0.9246 0.7219; 0.8397 0.2383 0.9955; 0.6716 0.1570 0.2368; 0.8448 0.2494 0.4556; 0.6745 0.1647 0.7181; 0.8408 0.9143 0.2541; 0.6944 0.4918 0.4759; 0.8302 0.9172 0.7005", "Sc": "0.1729 0.4169 0.2401; 0.0355 0.4849 0.9322; 0.1542 0.7533 0.9658; 0.1317 0.7461 0.4956; 0.3381 0.9989 0.9771; 0.5070 0.2607 0.9802; 0.3361 0.0028 0.4782; 0.3208 0.1851 0.7278; 0.5490 0.4293 0.7281; 0.3221 0.6682 0.2410; 0.3394 0.4903 0.5072; 0.3413 0.6785 0.7295; 0.6809 0.9973 0.9782; 0.8488 0.4259 0.1878; 0.8361 0.7481 0.9849; 0.6790 0.6767 0.2329", "B": "0.1591 0.2444 0.4676; 0.1163 0.3867 0.6641; 0.0032 0.6731 0.1889; 0.6774 0.0033 0.4788; 0.8168 0.3842 0.7794; 0.6212 0.5284 0.0345; 0.8100 0.6929 0.4829; 0.6573 0.7186 0.7827", "N": "0.9979 0.0022 0.2405; 0.1639 0.2380 0.2063; 0.0237 0.1797 0.4803; 0.1519 0.3787 0.4842; 0.9975 0.0103 0.7150; 0.1384 0.2814 0.7494; 0.0027 0.1654 0.9732; 0.2040 0.4133 0.9957; 0.0153 0.5401 0.2402; 0.1318 0.7500 0.2286; 0.9368 0.6565 0.5157; 0.1523 0.9221 0.4750; 0.0414 0.4940 0.6852; 0.1560 0.7630 0.7287; 0.9959 0.6484 0.9960; 0.1580 0.9283 0.9827; 0.3365 0.0009 0.2326; 0.5025 0.2444 0.2437; 0.3045 0.1894 0.4778; 0.5332 0.4115 0.4814; 0.3384 0.9955 0.7216; 0.5143 0.2485 0.7208; 0.3281 0.1752 0.9722; 0.5244 0.4414 0.9896; 0.3535 0.4940 0.2465; 0.5008 0.7653 0.2422; 0.3408 0.6818 0.4865; 0.5414 0.9295 0.4817; 0.3633 0.5020 0.7285; 0.5320 0.7575 0.7297; 0.3383 0.6648 0.9846; 0.5076 0.9021 0.9789; 0.6768 0.9952 0.2195; 0.8390 0.2372 0.2285; 0.6711 0.1448 0.4737; 0.8437 0.4080 0.4517; 0.6752 0.0052 0.7383; 0.8287 0.2624 0.7231; 0.6761 0.1732 0.9836; 0.8533 0.3960 0.9615; 0.6614 0.5021 0.2028; 0.8649 0.7480 0.2205; 0.6760 0.6610 0.4672; 0.8163 0.9441 0.4827; 0.7520 0.4900 0.7240; 0.7919 0.7476 0.7438; 0.6458 0.6493 0.9768; 0.8567 0.9169 0.9739"}}, "run_times": ["one route's r²SCAN+rVV10 relaxations and elastic bands in our DFT code, with starts and steps from PET-MAD (96 atoms): 908 s on 8 vCPUs (AMD EPYC).", "a search for paths with PET-MAD, and its r²SCAN+rVV10 saddles in our DFT code, 2 runs (96 atoms): 7,983 to 12,560 s each on 8 vCPUs (Intel Xeon).", "r²SCAN+rVV10 single points in our DFT code, with a search for lower electronic states and Bader charges (96 atoms): 1,032 s on 8 vCPUs (Intel Xeon).", "the phases, bands and saddle relaxed again in r²SCAN, in our DFT code, with steps from PET-MAD (96 atoms): 1,510 s on 8 vCPUs (Intel Xeon).", "r²SCAN single points in our DFT code, with a search for lower electronic states (96 atoms): 147 s on 8 vCPUs (AMD EPYC).", "the phases, bands and saddle relaxed again in PBEsol, in our DFT code, with steps from PET-MAD (96 atoms): 1,018 s on 8 vCPUs (Intel Xeon).", "PBEsol single points in our DFT code, with a search for lower electronic states (96 atoms): 39 s on 8 vCPUs (AMD EPYC).", "the phases, bands and saddle relaxed again in LDA, in our DFT code, with steps from PET-MAD (96 atoms): 849 s on 8 vCPUs (Intel Xeon).", "LDA single points in our DFT code, with a search for lower electronic states (96 atoms): 90 s on 8 vCPUs (Intel Xeon).", "HSE06 single points in our DFT code, with a search for lower electronic states (96 atoms): 566 s on 16 vCPUs (AMD EPYC).", "r²SCAN+rVV10 single points in our DFT code, with a search for lower electronic states and Berry phases (96 atoms): 846 s on 8 vCPUs (Intel Xeon).", "r²SCAN single points in our DFT code, with a search for lower electronic states and Berry phases (96 atoms): 508 s on 8 vCPUs (Intel Xeon).", "PBEsol single points in our DFT code, with a search for lower electronic states and Berry phases (96 atoms): 88 s on 8 vCPUs (AMD EPYC).", "LDA single points in our DFT code, with a search for lower electronic states and Berry phases (96 atoms): 89 s on 8 vCPUs (AMD EPYC)."]}